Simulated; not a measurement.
{"formula": "Rb3Cd2MnBr9", "space_group": "P-3m1", "property": "refractive index and optical absorption", "method": {"name": "r²SCAN+U+rVV10 by independent particles, moved to HSE06's gap, without excitons, local fields, phonons or spin–orbit coupling", "program": "dft", "known_error": "We have no test on magnets, and in our tests on 54 other crystals with direct gaps over 1.2 eV, it missed the refractive index measured below the gap by 3% on average."}, "notes": ["In a magnet one shift for all transitions is crude, and those within an ion's own shell, which colour many such crystals, are missing.", "The onsets share the error of HSE06's gap. We have no test on such magnets, and in our tests on 44 magnetic insulators of 3d metals HSE06 missed the measured gap by 0.7 eV on average.", "The remaining notes are on the crystal's structure and ground state.", "In our tests on five chlorides and bromides, the gap in r²SCAN with a U was up to 1.5 eV too narrow.", "r²SCAN+U+rVV10 can choose the wrong magnetic order, or give one to a crystal that really has none."], "caution": "Some of these results are doubtful; see the notes after them.", "values": {"refractive_index_at_long_wavelengths": 1.89, "electronic_permittivity": 3.56, "refractive_index_at_589_nm": 1.95, "birefringence_at_long_wavelengths": 0.001, "birefringence_at_589_nm": 0.002, "abbe_number": null, "onset_of_direct_absorption_at_1_per_μm_eV": 3.07, "onset_above_band_gap_eV": 0.98, "onset_of_direct_absorption_at_10_per_μm_eV": 4.31, "direct_absorption_at_589_nm_per_μm": 0, "efficiency_of_an_ideal_solar_cell_0.5_μm_thick_by_direct_absorption_percent": 2.8}, "structure": {"cell": {"a": 7.658, "c": 9.379}, "sites": [["Rb", "1a", 0, 0, 0], ["Rb", "2d", "1/3", "2/3", 0.3323], ["Cd", "2d", "1/3", "2/3", 0.829], ["Mn", "1b", 0, 0, 0.5], ["Br", "3e", 0.5, 0, 0], ["Br", "6i", 0.164, 0.836, 0.6631]], "relaxed_in": "r²SCAN+U+rVV10 (U = 1.7 eV on Mn)", "starting_structure": "a calculated one from the Alexandria database"}, "ground_state": {"method": "r²SCAN+U+rVV10", "program": "dft", "energy_above_hull_meV_per_atom": 42, "magnetic_order": "antiferromagnetic"}, "notes_on_the_results": {"notes": ["Every transition is moved up by 0.54 eV, which makes the least direct gap 2.41 eV, as in HSE06. The band gap in HSE06 is 2.09 eV, and without phonons nothing is absorbed between the two.", "The transition across r²SCAN+U+rVV10's least direct gap is forbidden or nearly so: its Kane energy 2|p|²/m is under 0.01 eV. The first transition at that point whose mean Kane energy is 1 eV or more lies 0.65 eV higher.", "Direct absorption that is under 1 per μm, but can still matter in a thick piece, begins at the least direct gap of 2.41 eV.", "The polarisations' onsets lie close together: their spread, from where one reaches 1 per μm to where all do, is 0.01 eV.", "Up to 9 eV, the mean ε₂, smoothed by 0.1 eV, has a peak of 5.1 at 8.7 eV.", "The mean index rises by 0.0592 from 656 to 486 nm, for an Abbe number of 16.1, which doesn't count, since the crystal absorbs at or near those wavelengths.", "Sunlight (AM1.5G) offers 12.6 mA/cm² above the band gap of 2.09 eV, of which a film 500 nm thick on a mirror, with no reflection at its front, absorbs 1.8 by direct transitions. With only the radiative loss of a perfect absorber with that gap, a film's efficiency would be 2.8%. With so indirect a gap a real film also absorbs with a phonon's help, as silicon does, and could be far more efficient.", "The order of its spins splits polarisations that the given structure makes alike, so the spread of the onsets is unsure, and the birefringence may owe something to that order."]}, "run_times": {"this_property": ["HSE06 single point with band energies (30 atoms, 9 k-points, bands at 5 k-points, spin-polarised): 1.9 min on 32 vCPUs (Intel Xeon).", "r²SCAN+U+rVV10 single point with independent-particle optics (30 atoms, 72 k-points, 320 bands, k·p interpolation between the k-points, spin-polarised): 6.3 min on 16 vCPUs (Intel Xeon).", "r²SCAN+U+rVV10 single point with independent-particle optics (30 atoms, 72 k-points, 1 k-point for the optics, 68 empty bands, spin-polarised): 3.0 min on 16 vCPUs (Intel Xeon).", "Together these used 3.5 vCPU-hours."]}}